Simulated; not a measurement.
{"material": "Pbcn Mo₂C(010) on Pm-3n V₃Si(110)", "family": "joints between two conductors", "design": {"substrate": "V3Si", "film": "Mo2C", "fit": 1}, "method": "One abrupt interface between two stoichiometric slabs in vacuum, at 0 K, with the film strained to the substrate. Indices are on the axes of each space group's standard setting. Each crystal was relaxed beforehand in r²SCAN+rVV10 in VASP. The learned potential PET-MAD ranked its faces and endings, and with D3 chose the arrangement, and but for magnetic metals and some other magnets set the film's thinning and inner displacements and each slab's far face, which DFT holds as they are. r²SCAN+rVV10 in our DFT code (PAW, 480 eV, dipole correction) relaxed up to 6 Å on each side of the interface, and the same atoms of each slab alone, for up to three pairs of endings. The values are those of the pair with the highest work of separation less the cost of its two cuts, which is the potential's less what the bare slabs gain in DFT.", "check_against_measurements": {"summary": "The works were compared with published values for 30 pairs. The 6 pairs of solid elements, whose values rest on estimated surface energies, were 0.27 J/m² off (root mean square), but the 24 of a metal on a carbide, nitride or boride, mostly measured as liquid drops and then raised by 28% (the median by which the solid metals' calculated surface energies exceed their liquids' measured surface tensions), were 1.3 J/m² too high on average, and their differences hardly beat predicting none (1.15 against 1.26 J/m²). The work functions of 41 faces, nearly all of elements, were 0.31 eV off, and 0.11 eV too low on average. Works between other compounds, and the distance, are unchecked. About a fifth of the library was added after this comparison: most of its magnets, ordered alloys and semimetals, every crystal of over 24 atoms, and those with Pr, Nd or a noble gas.", "properties": {"work of separation": {"bar": "missed, with an error in a change of 1.18 J/m², against a bar of 0.45 and 1.44 for predicting no change", "least_change_taken_as_resolved": "1.45 J/m²"}, "contact potential": {"bar": "missed, with an error in a change of 0.41 eV, against a bar of 0.30 and 0.82 for predicting no change", "least_change_taken_as_resolved": "0.45 eV"}}}, "warnings": ["V₃Si is taken to have no magnetic order, and so has no spin here, whether or not r²SCAN would give it a moment.", "Nothing tests how far the two crystals would react in time, or whether this interface could be grown. Other faces, endings or oxygen contents can give very different values."], "caution": "Some of these results are doubtful; see the notes after them.", "substrate": {"formula": "V3Si", "space_group": "Pm-3n", "lattice_lengths_A": [4.673, 4.673, 4.673], "face": "(110)", "cells_in_the_ending": 1, "outer_planes_before_relaxing": "V₂, V₂ at 0.8 Å, V₂ at 1.7 Å, Si₂ at 2.5 Å", "on_the_relaxed_bare_face": "each element's outermost atom lies at a depth of 0.0 Å for V and 2.4 Å for Si", "bare_work_function_eV": 3.88}, "film": {"formula": "Mo2C", "space_group": "Pbcn", "lattice_lengths_A": [4.721, 6.046, 5.207], "face": "(010)", "cells_in_the_ending": 1, "outer_planes_before_relaxing": "Mo₂C, Mo₂C at 1.5 Å", "on_the_relaxed_bare_face": "each element's outermost atom lies at a depth of 0.0 Å for C and 0.5 Å for Mo", "note": "The lattice lengths are the unstrained crystal's, and the bare levels the strained film's.", "bare_work_function_eV": 4.36}, "fit": "4 cells of Mo₂C(010) on 3 of V₃Si(110), with [100] along [001], in 92.7 Å² and 192 atoms; the film is strained by −1.0% and −4.8% in the plane and +3.1% along its normal", "values": {"work_of_separation_J_per_m2": 6.05, "shortest_distance_across_A": 1.95, "contact_potential_eV": 0.48}, "standard_errors": {"work_of_separation_J_per_m2": 0.1, "contact_potential_eV": 0.07}, "definitions": {"work_of_separation_J_per_m2": "The energy to part the interface into two relaxed slabs, with the film still strained.", "shortest_distance_across_A": "The shortest distance between an atom of the substrate and one of the film.", "contact_potential_eV": "The film's work function less the substrate's, on the bare faces that join.", "standard_errors": "Rough allowances for tied endings, a field in a slab, charge in r²SCAN's bands or a semimetal's gap on the k-mesh. They aren't statistical, and leave out the method's own error."}, "search": ["the learned potential PET-MAD, with D3's dispersion, relaxed 48 placings of 6 pairs of endings, and has a work of separation of 6.40 J/m² for this one", "V₃Si ends, before relaxing and in one cell of its face, in V₂, V₂ at 0.8 Å, V₂ at 1.7 Å, Si₂ at 2.5 Å", "Mo₂C ends, before relaxing and in one cell of its face, in Mo₂C, Mo₂C at 1.5 Å"], "other_endings": ["in the same DFT with Mo₂C ending in another arrangement of the same planes, which ranks 0.26 J/m² behind: contact potential +0.34 eV and work of separation 5.85 J/m², with a bare work function of 4.21 eV for Mo₂C and C–V nearest across (its joined cell's furthest atom, of V, moved 1.70 Å; less sure, for a rearranged joined cell and a rearranged bare slab)", "in the same DFT with V₃Si ending in Si, V₂ at 0.8 Å, V₂ at 1.7 Å, V₂ at 2.5 Å (the cut goes through a plane of Si₂, and leaves it partly filled, with Si), which ranks 0.90 J/m² behind: contact potential −0.35 eV and work of separation 5.16 J/m², with a bare work function of 4.71 eV for V₃Si and C–V nearest across (its joined cell's furthest atom, of Si, moved 2.04 Å; less sure, for a rearranged joined cell and a rearranged bare slab)", "another pair of endings ties with the first, in this ranking or in the potential's alone, so its values could have come first"], "bonding": "shortest distance across 1.95 Å (C–V, the film's atom first); contacts within 1.17 times their covalent radii and 0.7 Å of both atoms' shortest: C–V 9.7 per nm² at 1.95–2.26 Å, Mo–V 27.0 per nm² at 2.40–3.27 Å", "structure": {"cell_A": [[4.673, 0.0, 0.0], [0.0, 19.828, 0.0], [0.0, 0.0, 38.4]], "symbols": "Si Si V V V V V V Si Si V V V V V V Si Si V V V V V V Si Si V V V V V V Si Si V V V V V V Si Si V V V V V V Si Si V V V V V V Si Si V V V V V V Si Si V V V V V V Si Si V V V V V V Si Si V V V V V V Si Si V V V V V V Mo Mo C C Mo Mo Mo Mo C C Mo Mo Mo Mo C C Mo Mo Mo Mo C C Mo Mo Mo Mo C C Mo Mo Mo Mo C C Mo Mo Mo Mo C C Mo Mo Mo Mo C C Mo Mo Mo Mo C C Mo Mo Mo Mo C C Mo Mo Mo Mo C C Mo Mo Mo Mo C C Mo Mo Mo Mo C C Mo Mo Mo Mo C C Mo Mo Mo Mo C C Mo Mo Mo Mo C C Mo Mo", "substrate_atoms": 96, "positions_from_the_learned_potential_A": [[0.0, 19.75, 7.03], [2.34, 3.37, 7.04], [2.34, 5.86, 7.59], [0.0, 4.04, 7.58], [1.17, 1.65, 8.49], [3.51, 1.65, 8.49], [2.34, 4.22, 9.34], [4.67, 5.69, 9.33], [4.67, 3.29, 10.11], [2.33, 0.01, 10.11], [2.34, 2.47, 10.93], [4.67, 0.83, 10.93], [1.17, 4.96, 11.76], [3.51, 4.96, 11.76], [2.34, 0.83, 12.58], [0.0, 2.48, 12.58], [0.0, 0.0, 13.4], [2.34, 3.3, 13.4], [2.34, 5.76, 14.26], [0.02, 4.13, 14.29], [1.25, 1.63, 15.12], [3.59, 1.69, 15.1], [2.44, 4.12, 16.04], [4.67, 5.86, 15.91], [0.16, 3.44, 16.8], [2.4, 19.65, 16.64], [2.83, 2.16, 17.52], [0.63, 1.08, 17.79], [1.05, 5.48, 18.29], [3.51, 5.04, 18.53], [3.56, 0.12, 19.07], [1.51, 3.24, 19.16], [0.0, 6.54, 7.03], [2.34, 9.98, 7.04], [2.34, 12.47, 7.59], [0.0, 10.65, 7.58], [1.17, 8.26, 8.49], [3.51, 8.26, 8.49], [2.34, 10.82, 9.34], [4.67, 12.3, 9.33], [4.67, 9.9, 10.11], [2.33, 6.62, 10.11], [2.34, 9.08, 10.93], [4.67, 7.44, 10.93], [1.17, 11.56, 11.76], [3.51, 11.57, 11.76], [2.34, 7.44, 12.58], [0.0, 9.09, 12.58], [0.0, 6.61, 13.4], [2.34, 9.91, 13.4], [2.32, 12.39, 14.13], [4.66, 10.74, 14.13], [1.14, 8.27, 15.0], [3.48, 8.25, 14.99], [2.26, 10.72, 15.77], [4.6, 12.43, 15.77], [4.59, 9.93, 16.53], [2.36, 6.72, 16.66], [2.24, 9.2, 17.46], [4.61, 7.63, 17.55], [1.05, 11.6, 17.99], [3.39, 11.6, 18.0], [2.17, 7.82, 19.13], [4.52, 9.62, 19.12], [0.0, 13.15, 7.03], [2.34, 16.59, 7.04], [2.34, 19.08, 7.59], [0.0, 17.26, 7.58], [1.17, 14.87, 8.49], [3.51, 14.87, 8.49], [2.34, 17.43, 9.34], [4.67, 18.91, 9.33], [4.67, 16.51, 10.11], [2.33, 13.23, 10.11], [2.34, 15.69, 10.93], [4.67, 14.05, 10.93], [1.17, 18.17, 11.76], [3.51, 18.18, 11.76], [2.34, 14.04, 12.58], [0.0, 15.7, 12.58], [0.0, 13.22, 13.4], [2.34, 16.52, 13.4], [2.35, 18.99, 14.21], [4.67, 17.38, 14.22], [1.13, 14.89, 14.97], [3.47, 14.86, 14.98], [2.29, 17.25, 15.85], [0.04, 19.05, 15.99], [4.65, 16.44, 16.61], [2.25, 13.24, 16.52], [2.23, 15.55, 17.5], [4.56, 14.0, 17.47], [1.06, 18.1, 18.31], [3.34, 17.71, 18.23], [2.09, 13.64, 19.08], [4.53, 15.46, 19.15], [2.13, 18.24, 31.12], [4.15, 0.06, 31.12], [3.13, 1.71, 31.37], [0.8, 19.07, 29.74], [2.01, 0.9, 29.69], [4.27, 2.53, 29.7], [4.29, 0.06, 28.19], [1.99, 18.24, 28.19], [0.8, 1.72, 28.18], [3.14, 19.07, 26.62], [4.33, 2.54, 26.61], [1.95, 0.9, 26.61], [1.95, 18.23, 25.13], [4.32, 0.09, 25.14], [3.11, 1.73, 25.09], [0.77, 19.09, 23.61], [1.93, 0.93, 23.53], [4.23, 2.53, 23.5], [4.17, 0.08, 22.16], [2.05, 18.28, 22.17], [0.7, 1.68, 21.93], [2.3, 18.3, 19.99], [4.15, 2.37, 20.33], [1.54, 0.47, 20.38], [2.13, 13.29, 31.12], [4.15, 14.93, 31.12], [3.13, 16.59, 31.37], [0.8, 14.11, 29.74], [2.01, 15.77, 29.69], [4.27, 17.4, 29.7], [4.29, 14.93, 28.19], [1.99, 13.28, 28.19], [0.8, 16.59, 28.18], [3.14, 14.11, 26.62], [4.33, 17.41, 26.61], [1.95, 15.77, 26.61], [1.98, 13.28, 25.07], [4.35, 14.9, 25.08], [3.15, 16.57, 25.11], [0.86, 14.09, 23.49], [2.04, 15.76, 23.53], [4.33, 17.39, 23.59], [4.34, 15.01, 22.04], [2.06, 13.33, 21.93], [0.88, 16.63, 22.0], [3.28, 14.34, 20.44], [4.37, 17.75, 20.62], [2.1, 16.14, 20.33], [2.13, 8.33, 31.12], [4.15, 9.97, 31.12], [3.13, 11.63, 31.37], [0.8, 9.15, 29.74], [2.01, 10.81, 29.69], [4.27, 12.44, 29.7], [4.29, 9.98, 28.19], [1.99, 8.33, 28.19], [0.8, 11.63, 28.18], [3.14, 9.15, 26.62], [4.33, 12.45, 26.61], [1.95, 10.81, 26.61], [1.96, 8.34, 25.07], [4.34, 9.97, 25.07], [3.16, 11.63, 25.04], [0.82, 9.17, 23.5], [2.03, 10.83, 23.43], [4.33, 12.44, 23.43], [4.35, 9.98, 21.96], [2.03, 8.29, 22.01], [0.87, 11.65, 21.84], [3.18, 9.03, 20.46], [4.42, 12.56, 20.26], [2.09, 10.8, 20.27], [2.13, 3.37, 31.12], [4.15, 5.01, 31.12], [3.13, 6.67, 31.37], [0.8, 4.19, 29.74], [2.01, 5.86, 29.69], [4.27, 7.49, 29.7], [4.29, 5.02, 28.19], [1.99, 3.37, 28.19], [0.8, 6.67, 28.18], [3.14, 4.19, 26.62], [4.33, 7.49, 26.61], [1.95, 5.85, 26.61], [1.92, 3.38, 25.09], [4.31, 5.01, 25.08], [3.14, 6.68, 25.09], [0.75, 4.17, 23.51], [1.97, 5.81, 23.56], [4.29, 7.49, 23.51], [4.27, 4.89, 21.86], [1.92, 3.28, 22.0], [0.77, 6.62, 22.06], [3.01, 4.03, 20.32], [4.37, 7.31, 20.42], [2.01, 5.77, 20.64]], "relaxed_positions_A": [[0.0, 19.75, 7.03], [2.34, 3.37, 7.04], [2.34, 5.86, 7.59], [0.0, 4.04, 7.58], [1.17, 1.65, 8.49], [3.51, 1.65, 8.49], [2.34, 4.22, 9.34], [4.67, 5.69, 9.33], [4.67, 3.29, 10.11], [2.33, 0.01, 10.11], [2.34, 2.47, 10.93], [4.67, 0.83, 10.93], [1.17, 4.96, 11.76], [3.51, 4.96, 11.76], [2.34, 0.83, 12.58], [0.0, 2.48, 12.58], [0.0, 0.0, 13.4], [2.34, 3.3, 13.4], [2.34, 5.76, 14.25], [0.03, 4.14, 14.28], [1.26, 1.62, 15.12], [3.59, 1.7, 15.12], [2.47, 4.14, 16.07], [4.68, 5.84, 15.92], [0.19, 3.45, 16.8], [2.39, 19.65, 16.67], [2.88, 2.17, 17.55], [0.6, 1.08, 17.82], [1.06, 5.49, 18.33], [3.52, 5.05, 18.52], [3.5, 0.14, 19.1], [1.53, 3.2, 19.2], [0.0, 6.54, 7.03], [2.34, 9.98, 7.04], [2.34, 12.47, 7.59], [0.0, 10.65, 7.58], [1.17, 8.26, 8.49], [3.51, 8.26, 8.49], [2.34, 10.82, 9.34], [4.67, 12.3, 9.33], [4.67, 9.9, 10.11], [2.33, 6.62, 10.11], [2.34, 9.08, 10.93], [4.67, 7.44, 10.93], [1.17, 11.56, 11.76], [3.51, 11.57, 11.76], [2.34, 7.44, 12.58], [0.0, 9.09, 12.58], [0.0, 6.61, 13.4], [2.34, 9.91, 13.4], [2.32, 12.4, 14.13], [4.66, 10.73, 14.13], [1.13, 8.28, 15.0], [3.48, 8.25, 15.01], [2.26, 10.74, 15.81], [4.59, 12.42, 15.81], [4.58, 9.92, 16.54], [2.36, 6.72, 16.65], [2.22, 9.2, 17.45], [4.6, 7.63, 17.58], [1.05, 11.59, 18.04], [3.38, 11.6, 18.05], [2.16, 7.8, 19.16], [4.53, 9.63, 19.18], [0.0, 13.15, 7.03], [2.34, 16.59, 7.04], [2.34, 19.08, 7.59], [0.0, 17.26, 7.58], [1.17, 14.87, 8.49], [3.51, 14.87, 8.49], [2.34, 17.43, 9.34], [4.67, 18.91, 9.33], [4.67, 16.51, 10.11], [2.33, 13.23, 10.11], [2.34, 15.69, 10.93], [4.67, 14.05, 10.93], [1.17, 18.17, 11.76], [3.51, 18.18, 11.76], [2.34, 14.04, 12.58], [0.0, 15.7, 12.58], [0.0, 13.22, 13.4], [2.34, 16.52, 13.4], [2.35, 18.99, 14.22], [4.66, 17.38, 14.22], [1.12, 14.89, 14.98], [3.45, 14.86, 14.99], [2.28, 17.28, 15.86], [0.04, 19.03, 16.04], [4.65, 16.43, 16.61], [2.24, 13.25, 16.53], [2.24, 15.56, 17.53], [4.56, 13.98, 17.47], [1.06, 18.11, 18.35], [3.35, 17.69, 18.25], [2.03, 13.63, 19.13], [4.53, 15.44, 19.19], [2.11, 18.23, 31.16], [4.13, 0.04, 31.16], [3.12, 1.7, 31.4], [0.79, 19.05, 29.77], [2.0, 0.89, 29.73], [4.26, 2.52, 29.74], [4.28, 0.05, 28.23], [1.98, 18.23, 28.23], [0.79, 1.7, 28.21], [3.13, 19.05, 26.66], [4.32, 2.52, 26.65], [1.93, 0.88, 26.65], [1.93, 18.23, 25.16], [4.32, 0.08, 25.19], [3.1, 1.72, 25.13], [0.74, 19.08, 23.62], [1.9, 0.91, 23.61], [4.21, 2.53, 23.55], [4.12, 0.07, 22.19], [2.04, 18.27, 22.23], [0.7, 1.66, 22.0], [2.32, 18.27, 20.02], [4.16, 2.37, 20.39], [1.51, 0.44, 20.42], [2.11, 13.27, 31.16], [4.13, 14.91, 31.16], [3.12, 16.57, 31.4], [0.79, 14.1, 29.77], [2.0, 15.76, 29.73], [4.26, 17.39, 29.74], [4.28, 14.92, 28.23], [1.98, 13.27, 28.23], [0.79, 16.58, 28.21], [3.13, 14.1, 26.66], [4.32, 17.4, 26.65], [1.93, 15.75, 26.65], [1.95, 13.26, 25.11], [4.35, 14.9, 25.13], [3.13, 16.56, 25.14], [0.84, 14.08, 23.51], [2.03, 15.75, 23.55], [4.3, 17.39, 23.64], [4.31, 15.0, 22.08], [2.07, 13.31, 21.95], [0.84, 16.63, 22.04], [3.27, 14.34, 20.45], [4.37, 17.74, 20.67], [2.08, 16.11, 20.39], [2.11, 8.32, 31.16], [4.13, 9.96, 31.16], [3.12, 11.62, 31.4], [0.79, 9.14, 29.77], [2.0, 10.8, 29.73], [4.26, 12.43, 29.74], [4.28, 9.97, 28.23], [1.98, 8.31, 28.23], [0.79, 11.62, 28.21], [3.13, 9.14, 26.66], [4.32, 12.44, 26.65], [1.93, 10.8, 26.65], [1.93, 8.32, 25.12], [4.33, 9.97, 25.11], [3.15, 11.62, 25.07], [0.81, 9.15, 23.52], [2.01, 10.81, 23.47], [4.32, 12.43, 23.47], [4.32, 9.97, 21.97], [2.03, 8.27, 22.04], [0.86, 11.64, 21.87], [3.16, 9.02, 20.46], [4.41, 12.56, 20.28], [2.09, 10.79, 20.31], [2.11, 3.36, 31.16], [4.13, 5.0, 31.16], [3.12, 6.66, 31.4], [0.79, 4.18, 29.77], [2.0, 5.84, 29.73], [4.26, 7.47, 29.74], [4.28, 5.01, 28.23], [1.98, 3.36, 28.23], [0.79, 6.66, 28.21], [3.13, 4.18, 26.66], [4.32, 7.48, 26.65], [1.93, 5.84, 26.65], [1.9, 3.37, 25.16], [4.3, 5.0, 25.11], [3.13, 6.67, 25.12], [0.77, 4.15, 23.54], [1.98, 5.79, 23.57], [4.27, 7.48, 23.53], [4.25, 4.91, 21.96], [1.92, 3.27, 22.04], [0.76, 6.61, 22.07], [3.03, 4.02, 20.34], [4.37, 7.29, 20.43], [2.0, 5.73, 20.66]], "largest_force_eV_per_A": 0.065}, "notes_on_the_results": {"warnings": ["The joined cell has rearranged, moving an atom of V in V₃Si by 1.7 Å, and another search could end elsewhere.", "Alone, the slab of Mo₂C has rearranged, moving an atom of C by 1.4 Å, much as in the joined cell. Its bare levels are that slab's, and the work is measured against it."]}, "run_times": ["structure search with the learned potential PET-MAD and D3 (192 atoms): 480 s on 16 vCPUs (Intel Xeon).", "r²SCAN+rVV10 relaxation of a slab in our DFT code, 7 runs (96 to 192 atoms): 112 to 2,090 s each on 16 vCPUs (AMD EPYC).", "r²SCAN+rVV10 single point of a slab in our DFT code, 3 runs (192 atoms): 234 to 280 s each on 60 vCPUs (AMD EPYC).", "r²SCAN+rVV10 single point of a slab in our DFT code, 4 runs (96 atoms): 56 to 111 s each on 16 vCPUs (AMD EPYC, Intel Xeon)."]}